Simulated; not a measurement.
{"formula": "Rb4SnO4", "space_group": "P-1", "property": "orbital make-up of the electronic states", "method": {"name": "r²SCAN, with Löwdin's projections of the states", "program": "our DFT code", "known_error": "In our tests on 61 crystals, our DFT code and VASP agreed within 0.05 eV on a centre and 1 point on a share nine times in ten, but another choice of orbitals often changes a share by 10 to 60% of itself, and typically moves a centre by 0.1 eV, or by 0.3 for an early metal's d and 0.7 for a metal's p."}, "notes": ["Our DFT code projects the states on free atoms' orbitals, made orthogonal by Löwdin's method, and our own script averages over energy, so counts and shares are approximate.", "A shell's centre is the mean energy of the middle 80% of its filled states, over all its element's atoms, and its marks are the means around their 10% and 90% points. Its count includes its share of the bonds, so a formally empty shell has one too.", "What a shell has below the lowest energy that is counted, as in the 2s bands of N, O and F, is left out, so its count can be short.", "Energies are from the valence-band top, and states are counted down to −12 eV, or −17 for Rb 4p and Sn 5s. A shell may have gaps between its marks, so its centre is a mean and needn't be a level. Weight in a distant band can pull a mark far out, and the centre too.", "The shares of the highest filled and the lowest empty state are means over any states that are degenerate with them. Those within 0.3 eV can differ, since a flatter band nearby can outweigh that state.", "These states are calculated without spin–orbit coupling, which would split Rb 4p and Sn 5p.", "The remaining notes are on the crystal's structure and ground state.", "The gap in r²SCAN is typically 20 to 30% too narrow, by our tests."], "caution": "Some of these results are doubtful; see the notes after them.", "values": {"filled_shells": {"Rb 4p": {"electrons_per_atom": 6.0, "centre_eV": -9.79, "lower_mark_eV": -10.2, "upper_mark_eV": -9.4}, "Sn 5s": {"electrons_per_atom": 0.9, "centre_eV": -7.0, "lower_mark_eV": -17.0, "upper_mark_eV": -4.7}, "Sn 5p": {"electrons_per_atom": 1.1, "centre_eV": -2.01, "lower_mark_eV": -2.9, "upper_mark_eV": -1.8}, "O 2p": {"electrons_per_atom": 5.2, "centre_eV": -0.78, "lower_mark_eV": -2.8, "upper_mark_eV": -0.2}}, "shares_within_0.3_eV_of_the_valence_band_top_percent": {"O 2p": 95, "the rest": 4}, "shares_within_0.3_eV_of_the_conduction_band_bottom_percent": {"O 2p": 11, "Sn 5s": 4, "Sn 5p": 1, "the rest": 84}, "shares_of_the_highest_filled_state_percent": {"O 2p": 96, "the rest": 4}, "shares_of_the_lowest_empty_state_percent": {"O 2p": 8, "Sn 5s": 4, "the rest": 88}}, "structure": {"cell": {"a": 6.787, "b": 6.816, "c": 10.127, "alpha": 71.57, "beta": 79.09, "gamma": 66.5}, "sites": [["Rb", "2i", 0.2139, 0.4658, 0.1217], ["Rb", "2i", 0.2371, 0.2633, 0.5318], ["Rb", "2i", 0.2572, 0.9114, 0.3374], ["Rb", "2i", 0.278, 0.0065, 0.9426], ["Sn", "2i", 0.2747, 0.6564, 0.7475], ["O", "2i", 0.039, 0.7999, 0.8745], ["O", "2i", 0.1266, 0.6632, 0.5957], ["O", "2i", 0.4497, 0.3529, 0.8505], ["O", "2i", 0.4613, 0.8348, 0.6881]], "relaxed_in": "r²SCAN", "starting_structure": "a measured one from the Crystallography Open Database"}, "ground_state": {"method": "r²SCAN", "program": "our DFT code", "energy_above_hull_meV_per_atom": 0, "magnetic_order": "none"}, "notes_on_the_results": {"notes": ["The highest energy at which Rb 4p holds most of the states is −9.26 eV, and the next band begins 4.50 eV above that.", "The rest of the states lies in shells that aren't named, such as most elements' outer s, or in no orbital, as between the atoms. At the conduction-band bottom it is so large that the named shells are a poor description. Most metals' empty p shells aren't projected on, so their neighbours' counts and shares take in part of that weight."]}, "run_times": {"this_property": ["Our DFT code, r²SCAN single point with density of states (18 atoms, 48 k-points, 486-point k-mesh for the density of states): 59 s on 16 vCPUs (AMD EPYC)."]}}